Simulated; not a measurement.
{"film": "amorphous InGaZnO₄ (cooled at 3 K/ps)", "defect": "one added H", "method": "Plane-wave PAW DFT in VASP 6.6.1, with the potentials In_d, Ga_d_GW, Zn, O and H, at 450 eV, in a periodic amorphous cell of about 72 metal atoms, made self-consistent at the one k-point (¼, ¼, ¼). Each run begins with a rough one in PBEsol, which in a charged cell gives a BRMIX warning, as it starts from neutral atoms. Every run is a single point at a structure that r²SCAN relaxed in our DFT code, in a cell that a learned potential had quenched. A defect's structure is a minimum from a search about one site. It needn't be the lowest there, nor its charge the stable one. The cell has one defect for about 100 O, and a uniform background cancels any charge. Its O are matched to the perfect film's by the least movement, which also names any vacant site, and a distance from the defect is from the nearest of that site and its H. r²SCAN and LAK are meta-GGAs, and HSE06 is a screened hybrid. A shift is a core electron's binding energy, as XPS sees it, less its element's mean in the perfect cell. An initial-state shift has no hole, and is that of the depth of r²SCAN's 1s level, for the metals too. A shift with the hole comes from the cost in total energy of taking an electron from one atom's O 1s, In 3d, Ga 2p or Zn 2p shell and out of the cell, while the valence electrons relax, without spin, and the atoms and the other core electrons are held. That cost less the 1s level's depth is set against its mean over eight O, or two atoms of that metal, drawn at random from the perfect cell, and the difference is added to the initial-state shift. A defect's cell is aligned with the perfect one on the levels of the half of the atoms that lie furthest from the defect. The atoms described are any hydroxyl's O, the nearest metal to any H on metal and, where electrons are trapped, the nearby metal or pair of metals whose spheres gain most s electrons in r²SCAN. Beside an H, those must also match the metals that hold the electrons in our DFT code. If that leaves no O or no metal, the most changed one is added, which is that within 4 Å whose 1s level the defect moves most, up or down. In, Ga and Zn count as bonded to O within 2.65, 2.35 and 2.5 Å, and to H within 2.45, 2.2 and 2.25, and H to O within 1.3.", "film's_making": "The film is modelled by 8 cubic, periodic and stoichiometric cells of 168 atoms, with no surface and no hydrogen of their own. A learned potential cooled each from a melt, at 3 K/ps from 1,900 to 700 K, at no pressure. r²SCAN relaxed the cells to zero pressure, though a cube keeps a shear stress of about 1 GPa, and aged them: it put a vacancy (neutral, and +2) or a proton at each O, or a hydride beside each metal atom, relaxed, undid that and relaxed again, and kept any form that was over 0.04 eV lower with no O–O or metal–metal bond. A wider search can still find lower ones. A sputtered or ALD film isn't made so, and its structure may differ.", "known_errors": "An initial-state shift can have the wrong sign beside a defect: in our first 450 or so defects, r²SCAN's hole added 0.4 to 1.0 eV at a hydroxyl, and took 0.3 to 1.0 eV from a metal with trapped electrons, 0.2 ± 0.1 from a hydride's metal and 0.1 ± 0.2 from an O beside a vacancy. Beside a charged defect that was alone, with no free carriers, the shifts would be roughly 0.2 eV higher for each positive charge and lower for each negative one, which can be 100% of them, and that isn't added. The few drawn atoms leave the zero of the shifts with a hole unsure by about 0.04 eV, or 8% of a shift of 0.5 eV. In five defects' cells, a cutoff of 600 eV or four k-points moved r²SCAN's shifts by at most 0.01 eV, or 2% of their mean size. Between gases, such shifts were within about 5% of those of PySCF with all electrons, though each metal had only two or three gases. No larger cell was tried, and no second code has repeated a film.", "lab_check": "Against hydroxyls' measured O 1s shifts in eight crystalline hydroxides and oxyhydroxides, r²SCAN's were 14% (0.16 eV) off on average, mostly too small, which passes our bar of 25%. LAK's and HSE06's were 12% off. In amorphous InGaZnO₄, ZnGa₂O₄ and ZnAl₂O₄, seven separations of O 1s from a metal's line, less the same in that metal's own oxide, were 92% (0.23 eV) off in r²SCAN, which misses that bar, though the sources themselves scatter by 0.1 to 0.3 eV. The shifts of metal–metal bonds in GaSe and InSe had the right sign and were 33% too small, but are too few for a test. No shift at a vacancy or a hydride was checked.", "series": "XPS shifts: added H atoms in amorphous InGaZnO₄ (cooled at 3 K/ps)", "cell": {"name": "cell 8, site 120", "atoms_with_no_defect": "In24 Ga24 Zn24 O96", "side_Å": 12.8, "film's_density_g/cm³": 5.88}, "charge": "+1", "hydrogen_is": "a hydroxyl", "atoms_within_4_Å_of_the_defect_or_described_below,_by_their_numbers_in_this_cell,_xyz_in_Å": "H 168: 0.00 0.00 0.00; O 97: -0.78 -0.51 -0.26; Ga 25: -0.86 -2.23 0.81; O 123: 1.01 2.12 -1.19; Zn 62: -0.39 1.41 -2.22; Zn 63: 1.63 -0.04 2.21; O 163: 0.09 -1.46 2.38; In 13: -2.73 0.39 0.46; Zn 65: -0.14 -1.95 -2.04; O 160: 2.75 -0.54 0.71; O 74: 0.56 -2.86 -0.22; O 87: 0.70 1.79 2.24; O 104: -2.11 1.93 -1.08; Zn 58: 2.34 -2.03 -0.53; O 158: -2.04 0.97 2.31; O 102: -0.21 -0.29 -3.22; In 15: 0.85 3.12 0.64; O 148: -2.58 -1.57 1.49; Ga 24: -1.57 -0.73 3.01; O 159: 1.82 -1.98 -2.46; O 81: -1.88 -2.83 -1.57; O 120: -3.69 -0.25 -1.29", "atoms": [{"line": "O 1s of atom 97", "is": "a hydroxyl's O", "neighbours_(and_how_many_O_each_metal_has)": "Ga at 2.03 Å (5 O), In at 2.26 Å (6 O), Zn at 2.38 Å (5 O); H at 0.968 Å", "from_the_defect_Å": 0.97, "in_the_perfect_film": "Ga at 1.89 Å (5 O), Zn at 1.95 Å (4 O), In at 2.16 Å (6 O)", "moved_from_there_Å": 0.15, "initial-state_shift_in_r²SCAN_eV": 0.73, "of_which_the_change_from_the_perfect_film_eV": 1.38, "shift_with_the_hole_eV": {"r²SCAN": 1.5, "LAK": 1.64, "HSE06": 1.51}}, {"line": "In 3d of atom 13", "is": "the most changed metal within 4 Å", "neighbours": "O at 2.06, 2.09, 2.22, 2.23, 2.26 and 2.26 Å; nearest metal Ga at 3.02 Å", "from_the_defect_Å": 2.8, "in_the_perfect_film": "O at 2.09, 2.14, 2.16, 2.21, 2.22 and 2.22 Å; nearest metal Ga at 3.00 Å", "moved_from_there_Å": 0.07, "initial-state_shift_in_r²SCAN_eV": 0.01, "of_which_the_change_from_the_perfect_film_eV": 0.42, "shift_with_the_hole_eV": {"r²SCAN": 0.05, "LAK": 0.06, "HSE06": 0.05}}], "other_atoms_within_4_Å": {"columns": "the atom (and its neighbours), its distance from the defect in Å, its initial-state shift in r²SCAN, and the change in that from the perfect film, in eV", "rows": ["Ga 25 (5 O) 2.52 0.10 0.23", "O 123 (In2Zn) 2.64 -0.20 0.04", "Zn 62 (4 O) 2.65 0.18 0.21", "Zn 63 (4 O) 2.75 0.18 0.08", "O 163 (InGa2Zn) 2.79 0.47 0.01", "Zn 65 (5 O, was 4 O) 2.82 0.00 0.00", "O 160 (GaZn2) 2.89 0.18 0.04", "O 74 (GaZn3) 2.92 -0.39 0.01", "O 87 (In2GaZn) 2.95 0.20 0.00", "O 104 (InGaZn2) 3.06 0.67 0.28", "Zn 58 (4 O) 3.14 -0.14 0.01", "O 158 (InGa2) 3.23 -0.18 0.17", "O 102 (In2Zn2) 3.24 -0.08 -0.03", "In 15 (5 O) 3.30 0.02 -0.03", "O 148 (In2Ga2) 3.37 0.13 0.17", "Ga 24 (5 O) 3.47 0.11 0.06", "O 159 (InZn3) 3.65 -0.35 0.03", "O 81 (GaZn2) 3.74 0.30 0.16", "O 120 (InGaZn2) 3.92 -0.03 0.10"]}, "initial-state_shifts_in_r²SCAN_of_the_cell's_95_O_other_than_a_hydroxyl's": {"mean_change_from_the_perfect_film_of_the_12_within_4_Å_eV": 0.08, "greatest_eV": {"here": 0.79, "at_the_same_sites_in_the_perfect_film": 0.76}, "number_over_+0.8_eV": {"here": 0, "at_the_same_sites_in_the_perfect_film": 0}}, "rough_addition_to_the_shifts_beside_the_defect_if_it_were_alone,_with_no_background_or_free_carriers,_as_a_point_charge_in_the_film's_calculated_static_permittivity_eV": 0.2, "mean_seconds_for_one_hole_on_16_vCPUs,_with_the_last_two_starting_from_r²SCAN's_orbitals": {"the start in PBEsol": 278, "r²SCAN": 470, "LAK": 552, "HSE06": 3130}, "run_times": ["r²SCAN ground state, with core levels and field gradients, in VASP, 2 runs (168 to 169 atoms): 615 to 799 s each on 16 vCPUs (AMD EPYC, Intel Xeon).", "single points with a core hole in r²SCAN, then LAK, then HSE06, in VASP, 2 runs (169 atoms): 4,386 to 4,480 s each on 16 vCPUs (AMD EPYC, Intel Xeon).", "LAK ground state, with core levels and field gradients, in VASP (169 atoms): 933 s on 16 vCPUs (Intel Xeon).", "HSE06 ground state, with core levels and field gradients, in VASP (169 atoms): 2,667 s on 16 vCPUs (AMD EPYC)."]}